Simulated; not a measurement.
{"property": "adsorption energy beyond DFT", "adsorbate": "AlCl3", "adsorbate_name": "aluminium trichloride", "adsorbate_formula": "AlCl3", "surface": "bare rutile SnO₂(110)", "series": ["Adsorption of the methylaluminium chlorides on bare rutile SnO₂(110), changing the number of Cl", "Adsorption of compounds of Al on bare rutile SnO₂(110), changing the ligands", "Adsorption of AlCl3 on bare oxides, changing the oxide", "Adsorption of AlCl3 on the bare (110) faces of rutile oxides, changing the metal", "Adsorption of AlCl3 on rutile SnO₂(110), changing how the surface is ended"], "definition": "The energy of the slab with one adsorbate, less those of the relaxed clean slab and the free adsorbate, so that a negative one means binding. It has no zero-point, thermal or spin–orbit term.", "slab": "The slab was cut from the bulk crystal, with 4 trilayers, of which the lowest 2 are held. Its back is bare and relaxed. Its cell has 96 O and 48 Sn, and one adsorbate on one side, which is 0.78 per nm².", "structures": "A value beyond DFT is from single points on r²SCAN+rVV10's lattice and structures, and not at its own minimum. The structure with the adsorbate is the lowest found in which it stays whole, from poses that learned potentials proposed. Its Al is bonded to 2 O of the surface; 2 of its Cl are each bonded to 1 Sn of the surface.", "methods": {"RPA": "Exact exchange and the RPA's correlation on PBEsol's orbitals, with PAW, cutoffs of 570 eV for the orbitals and 200 eV for the response, and the DFT code's own corrections for that cutoff and for the mesh. It takes the whole slab, without spin, in a cell 26 Å high, with the Γ point, and the free adsorbate in a box. rSE adds renormalised single excitations.", "the functionals": "Plane-wave PAW DFT, with a dipole correction and Gaussian smearing of 0.01 eV, extrapolated to none. r²SCAN+rVV10 relaxed the slabs at a cutoff of 570 eV with the Γ point. rev-vdW-DF2, RPBE-D3, HSE06-D3 and ωB97M-V are self-consistent single points on those structures, at 510 eV (570 for ωB97M-V). D3 is the dftd3 library's, with zero damping for RPBE and Becke–Johnson damping for HSE06. The free adsorbate is in a box, at Γ. The DFT code's cutoffs are the middle of a smooth edge, and its single points have its search for lower electronic states. The slab's runs have no spin, and that with the adsorbate was tested for a magnetic state."}, "known_errors": {"beyond DFT": "This sort of face and adsorbate is unchecked against measurements. Against 25 measured energies of small molecules on bare MgO, TiO₂ and ZnO, RPA+rSE erred by 0.15 eV (24%) on average, nearly all by binding too strongly, which met our marks; RPA erred by 0.09 eV (15%) on average, which met our marks; r²SCAN+rVV10 erred by 0.12 eV (20%) in the same cases. In 76 adsorptions on covalent faces, mostly weak ones (with a median of 0.4 eV), correcting a cluster to CCSD(T) moved RPA+rSE by 0.03 eV (6%) on average, and the RPA alone lay 0.09 eV (17%) from the result. In tests of convergence alone, a finer mesh or a higher response cutoff moved the RPA by 0.01 eV (1%) on average.", "the functionals": "Against 25 measured energies of small molecules on bare MgO, TiO₂ and ZnO, r²SCAN+rVV10 passed our check. It missed them by 0.12 eV on average (20% of their mean), always binding too strongly, and changes between like cases by 0.08 eV (23%). The other methods' errors in the energies were 9% in rev-vdW-DF2, 17% in RPBE-D3, 24% in HSE06-D3 and 19% in ωB97M-V. None of those adsorbates had Al or Cl, so this case counts as unchecked. In 76 adsorptions of molecules on silicon and, less often, its oxide and nitride, mostly weak ones, the mean differences from our values corrected to CCSD(T) were 8% (0.05 eV) for r²SCAN+rVV10, 10% for rev-vdW-DF2, 12% for ωB97M-V, 15% for RPBE-D3 and 17% for HSE06-D3. In 70 random cases, two searches that were at least as thorough as this one differed by over 0.05 eV in five (by up to 1.2 eV, or about 50%), and in a sixth only one of them found a minimum with the molecule whole. So a lower structure is missed in a few per cent or more. In 25 cases, 1.3 to 2 times the area moved the energy by 0.02 eV on average (1%), and 0.19 at most. In 27 cases on nine crystalline faces, a slab half as thick again moved it by 0.01 eV on average (1%) and 0.08 at most, but on rutile TiO₂(110) the thickness moved it by up to 0.3 eV (12%)."}, "notes": ["Binding on this face changes with the number of layers. On the bare slab, split water is bound about 0.1 eV (6%) more weakly than with five or six.", "The energies count from a single molecule, but its vapour can be largely dimers or larger clusters, from which it would bind less strongly."], "doubts": ["Some of these results are doubtful; see the notes after them."], "adsorption_energy_eV": {"RPA+rSE": -3.08, "RPA": -3.06, "r²SCAN+rVV10": -3.47, "rev-vdW-DF2": -2.95, "RPBE-D3": -2.68, "HSE06-D3": -3.59, "ωB97M-V": -3.63}, "agreement": "All the methods agree on the sign.", "parts_of_RPA+rSE_eV": {"without_correlation": -2.08, "RPA_correlation": -0.98, "single_excitations": -0.02}, "structure": {"about": "In Å, from the slab's nearest atom, with z along the outward normal.", "cell_ang": [[11.709, 0.0, 0.0], [4.018, 10.997, 0.0], [0.0, 0.0, 34.0]], "adsorbate": ["Al -0.58 -1.52 0.98", "Cl -0.94 -1.01 2.98", "Cl 1.80 -2.15 1.10", "Cl -0.81 -3.97 1.10"], "nearest_atoms_of_the_slab": ["O 0.00 0.00 0.00", "O -2.21 -1.55 0.00", "Sn -0.61 -4.29 -1.35", "Sn 2.03 -2.44 -1.35", "O -0.05 -2.29 -1.43", "Sn -1.25 -0.56 -1.52", "O 2.64 -0.46 -1.38", "O -2.69 -4.19 -1.38", "O 4.09 -2.54 -1.21", "O -1.23 -6.26 -1.21", "O 1.43 -4.40 -1.32", "O 1.31 -7.04 0.06", "O 3.96 -5.19 0.06"]}, "notes_on_the_results": {"doubts": ["It counts as whole, but has 2 Al–Cl bonds stretched by over 18%, and so has gone part of the way to a reaction."]}, "run_times": ["the RPA on PBEsol's orbitals, in the DFT code, 2 runs (144 to 148 atoms): 85 s each on one H200.", "the RPA on PBEsol's orbitals, for the free adsorbate, in the DFT code (4 atoms): 21 s on one H100."]}